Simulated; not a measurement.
{"formula": "PbC4O4", "space_group": "I4_1/amd", "property": "refractive index and optical absorption", "method": {"name": "r²SCAN by independent particles, moved to HSE06's gap, without excitons, local fields, phonons or spin–orbit coupling", "program": "dft", "known_error": "In our tests on 54 crystals with direct gaps over 1.2 eV, it missed the refractive index measured below the gap by 3% on average, while Abbe numbers were about a quarter too high, and absorption near the edge was often only half the measured."}, "notes": ["Local fields, which are strong in a molecule or a molecular ion, would lower the index most along its bonds, and can halve the birefringence, though they hardly changed a carbonate's. If p, d or f levels of Pb form a band edge, spin–orbit coupling mixes them, which can brighten a weak or forbidden transition, though not one that parity forbids.", "Coordinates of k are in the reciprocal axes of the conventional cell.", "The remaining notes are on the crystal's structure and ground state.", "The gap in r²SCAN is typically 20 to 30% too narrow, by our tests."], "caution": "Some of these results are doubtful; see the notes after them.", "structure": {"origin_choice": 2, "cell": {"a": 7.362, "c": 10.344}, "sites": [["Pb", "4a", 0, 0.75, 0.125], ["C", "8e", 0, 0.25, 0.1769], ["C", "8e", 0, 0.25, 0.3166], ["O", "16h", 0, 0.0998, 0.1189]], "relaxed_in": "r²SCAN", "starting_structure": "a calculated one from the Materials Project"}, "values": {"refractive_index_at_long_wavelengths": 1.81, "electronic_permittivity": 3.27, "refractive_index_at_589_nm": 1.85, "refractive_index_at_589_nm_by_polarisation": {"across c": 1.71, "along c": 2.11}, "birefringence_at_long_wavelengths": 0.353, "birefringence_at_589_nm": 0.394, "abbe_number": 26, "onset_of_direct_absorption_at_1_per_μm_eV": 4.83, "onset_above_band_gap_eV": 0.46, "onset_of_direct_absorption_at_10_per_μm_eV": 5.06, "direct_absorption_at_589_nm_per_μm": 0, "efficiency_of_an_ideal_solar_cell_0.5_μm_thick_by_direct_absorption_percent": 0.0}, "ground_state": {"method": "r²SCAN", "program": "dft", "energy_above_hull_meV_per_atom": 366, "magnetic_order": "none"}, "notes_on_the_results": {"notes": ["Every transition is moved up by 1.02 eV, which makes the least direct gap 4.83 eV, as in HSE06. The band gap in HSE06 is 4.37 eV, and without phonons nothing is absorbed between the two.", "The transition across r²SCAN's least direct gap, at a point near k = (0.54, 0.07, 0), is weak: its Kane energy 2|p|²/m is 0.38 eV, as a mean over polarisations (0.00 across c and 1.2 along c). The first transition at that point whose mean Kane energy is 1 eV or more lies 0.90 eV higher.", "The polarisations' onsets lie close together: their spread, from where one reaches 1 per μm to where all do, is 0.04 eV.", "Up to 12 eV, the mean ε₂, smoothed by 0.1 eV, has 5 peaks, of which the lowest in energy and the most prominent are 4.3 at 5.8 eV, 6.1 at 6.9 eV, 3.3 at 8.5 eV and 2.9 at 11.2 eV.", "Spin–orbit coupling, which is left out, narrows the least direct gap by 0.14 eV, and may move the onsets by as much.", "The onsets share the error of HSE06's gap. In our tests on crystals other than halides to which it gave 4 to 6 eV, HSE06 missed 14 measured band gaps by 0.4 eV on average, nearly always too narrow, and 28 edges of absorption by as much, either way."]}, "run_times": {"this_property": ["HSE06 single point with band energies (18 atoms, 3×3×3 k-mesh, bands at 6 k-points): 10 s on 16 vCPUs (AMD EPYC).", "r²SCAN single point with independent-particle optics (18 atoms, 75 k-points, 113 bands, k·p interpolation between the k-points): 37 s on 4 vCPUs (AMD EPYC).", "r²SCAN single point with independent-particle optics (18 atoms, 75 k-points, 1 k-point for the optics, 33 empty bands): 14 s on 4 vCPUs (AMD EPYC).", "Together these used 6.1 vCPU-minutes."]}}